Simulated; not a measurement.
{"property": "binding energies and charge levels of a defect pair", "host": "zinc-blende GaAs", "formula": "GaAs", "space_group": "F-43m", "defect": "Zn on a site of Ga next to an interstitial Li", "symbol": "Zn_Ga–Li_i", "method": "The defects' values and the gaps are calculated by DFT, and not measured. The main ones are the hybrid HSE06's, with r²SCAN's beside them where those were obtained. The program is the DFT code, a plane-wave PAW code, at 420 eV, with one mean-value k-point in each supercell. In every functional the cell is held at r²SCAN's lattice, and the host's sites and the distances between them are r²SCAN's. At each charge r²SCAN relaxed many starts in the small cell (sites, bonds made or broken, spins and random moves), and the best of those in the main cell. HSE06 then relaxed the best few at the charges that might be stable, with further starts where a carrier might settle on one atom. In the main cell the lowest states' energies add r²SCAN's change from that k-point to a 2×2×2 mesh. Charged cells have Kumagai and Oba's correction (Phys. Rev. B 89, 195205), by our own code, with the static permittivity. Band edges are the perfect crystal's in the same functional, a hybrid's from a coarse mesh plus r²SCAN's change to a fine one, and they aren't shifted to the measured gap. As a check of the size, r²SCAN's lowest structures were relaxed again in the large cell. There is no spin–orbit coupling, dispersion term or vibrational energy. Each run's spin is collinear and fixed. Open shells with no net spin were tried only on dangling bonds in a covalent crystal, or where some moments had turned over by themselves. Holes on separate anions were mostly tried only with parallel spins, so their net spin is undecided.", "known_error": "Against 60 measured levels of pairs, most of them in Si and none a deep one in an oxide, this method's HSE06 missed by 0.09 eV on average and by at most 0.42, so close levels or spins may be in the wrong order, and 14 of the 60 came out metastable or at or beyond a band's edge. Against 18 measured binding energies HSE06 missed by 0.21 eV on average and by at most 0.74, nearly always binding too strongly. Other functionals' values weren't checked against measurements. Levels in wide-gap oxides and nitrides are probably less sure, since they move with the share of exact exchange. The large cell moved about 95% of r²SCAN's levels and bindings by 0.09 eV or less, though it tends to move a layered host's further. Searching 61 defects again, with three times the random moves, found a lower state in HSE06 for 5 of them, by 0.2 to 0.5 eV, and at 7 of 183 stable charges.", "definitions": "The two parts are nearest neighbours of their kinds of site, and an interstitial lies beside its partner or on an atom beside it. A binding energy is the separate parts' energy less the pair's, so it's positive where they attract. At a fixed charge the parts share it in the cheapest way that their counted states allow, which may leave a hole (h⁺) or an electron (e⁻) to the crystal. At a given Fermi level each has its own stable charge, and electrons come and go at that level. A neutral defect is the lowest of its neutral state and its charged ones with their carriers given to the crystal, at the band's edge or self-trapped. Each charge has the lowest sites, shape and spin that were found for it, so a level may join states on unlike sites. Levels are thermodynamic. Stable charges, structures and unlabelled values are HSE06's. A level at or just beyond an edge is of a localised state, and may lie inside the real gap, above all where HSE06's is too narrow. Another functional's values are for the same charges, from its own valence band, and may lie outside its own gap. They're left out where no such state was obtained in it, or its lowest isn't counted. A state isn't counted if a carrier has over 30% of its weight spread on the far half of the atoms, so shallow, hydrogen-like levels are missing, and such a donor or acceptor shows as charged across the gap. Nor is one in which the host breaks down at an extreme charge, by joining its anions with more holes than the parts bring or by further atoms leaving their sites, though most that have a milder charge's shape do count, as do most pairs with v_O at +2. Such states weren't searched in full. A state's energy is its cell's less the perfect cell's, with its electrons exchanged at the valence band's top and no reservoir for its atoms. Its nearest atoms are in Å from its middle. An atom's moment is the spin in its share of the cell, which can be a neighbour's dangling bond's. A small v is a vacancy.", "notes_with_values_in_HSE06_unless_they_name_another_method": [], "band_gap_eV": {"HSE06": 1.35, "r2SCAN": 0.96}, "binding_energies": {"at_fixed_charge": [{"reaction": "Zn_Ga(-1) + Li_i(+1) → Zn_Ga–Li_i(0)", "binding_eV": {"HSE06": 0.37, "r2SCAN": 0.35, "r2SCAN_in_the_large_cell": 0.35}}], "by_fermi_level_in_HSE06": [{"fermi_level": "the valence band's top", "reaction": "Zn_Ga(-1) + Li_i(+1) → Zn_Ga–Li_i(0)", "binding_eV": {"HSE06": 0.37}}, {"fermi_level": "mid-gap", "reaction": "Zn_Ga(-1) + Li_i(+1) → Zn_Ga–Li_i(0)", "binding_eV": {"HSE06": 0.37}}, {"fermi_level": "the conduction band's bottom", "reaction": "Zn_Ga(-1) + Li_i(+1) → Zn_Ga–Li_i(0)", "binding_eV": {"HSE06": 0.37}}], "between_neutral_defects_in_HSE06": {"binding_eV": {"HSE06": 1.71}, "with_their_carriers_in_the_crystal": ["Zn_Ga(-1)", "Li_i(+1)"]}}, "stable_charges_in_HSE06": [0], "charge_transition_levels": [], "parts_alone": {"Zn_Ga": {"stable_charges_in_HSE06": [-1], "charge_transition_levels": []}, "Li_i": {"stable_charges_in_HSE06": [1], "charge_transition_levels": []}}, "states": [{"method": "HSE06, with r²SCAN's change to the finer mesh in its energy", "charge": 0, "stable_for_fermi_levels_eV": [0.0, 1.35], "net_spin_μB": 0, "structure": "One Li lies between the sites, with 4 As at 2.46 to 2.53 Å, 1 Zn at 2.79 Å and 5 Ga at 2.88 to 2.95 Å. One Zn lies on a 4-fold site of Ga, with 4 As at 2.43 to 2.50 Å and 1 Li at 2.79 Å. Those two atoms are 2.79 Å apart.", "energy_eV": {"HSE06": 259.44}, "of_which_Kumagai_Oba_correction_eV": 0, "nearest_atoms": ["Li 0.00 -1.40 0.00", "Zn 0.00 1.40 0.00", "As 1.42 2.78 1.42", "As -1.41 2.77 -1.41", "As -1.45 -0.03 1.45", "As 1.45 -0.03 -1.45", "As -1.43 -2.90 -1.43", "As 1.44 -2.90 1.44", "Ga -2.88 -1.47 0.04", "Ga 0.04 -1.47 -2.88", "Ga -0.03 -1.47 2.88", "Ga 2.88 -1.47 -0.03", "Ga 0.00 -4.34 0.00"]}], "search": {"charges_tried": [-2, -1, 0, 1, 2], "r2SCAN_relaxations_in_the_small_cell": 203, "r2SCAN_relaxations_in_the_main_cell": 14, "HSE06_relaxations": 2}, "host_crystal": {"lattice": "relaxed in r²SCAN", "primitive_cell_Å": ["2.8335 -2.8335 0.0000", "-2.8335 0.0000 -2.8333", "2.8335 2.8335 0.0000"], "atoms_Å": ["Ga 0.0000 0.0000 0.0000", "As 1.4167 -1.4167 -1.4167"], "static_permittivity_in_r2SCAN_xx_yy_zz": [13.6, 13.6, 13.6], "supercells": {"small": {"atoms": 64, "nearest_image_Å": 11.3}, "main": {"atoms": 216, "nearest_image_Å": 17.0, "matrix": [[3, 6, 3], [3, 0, 3], [3, 0, -3]], "k_point": [0.23, -0.23, -0.25]}, "large": {"atoms": 440, "nearest_image_Å": 23.7}}}, "run_times": ["search of many r²SCAN relaxations, four at a time, in the small cell, 9 runs (64 to 65 atoms): 637 to 2,264 s each on 16 vCPUs (AMD EPYC).", "r²SCAN relaxation, in the main cell: 72 s on 32 vCPUs (AMD EPYC).", "r²SCAN relaxation, in the main cell, 14 runs: 7 to 19 s each on one H100.", "HSE06 band edges, in the primitive cell (2 atoms): 15 s on 32 vCPUs (AMD EPYC).", "r²SCAN band edges, in the primitive cell, 2 runs (2 atoms): 6 to 25 s each on 32 vCPUs (AMD EPYC).", "HSE06 relaxation, in the main cell, 3 runs: 16 to 20 s each on one H100.", "r²SCAN single point, in the main cell on 2×2×2 k-points: 273 s on 32 vCPUs (AMD EPYC).", "r²SCAN single point, in the main cell on 2×2×2 k-points, 8 runs: 11 to 21 s each on one H100.", "r²SCAN single point, in the main cell, 2 runs: 5 s each on one H100.", "r²SCAN relaxation, in the large cell, 2 runs: 14 to 19 s each on one H100."]}